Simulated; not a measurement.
{"formula": "KYb3F10", "space_group": "Fm-3m", "property": "refractive index and optical absorption", "method": {"name": "r²SCAN by independent particles, moved to HSE06's gap, without excitons, local fields, phonons or spin–orbit coupling", "program": "dft", "known_error": "We have no test on compounds of ytterbium, and in our tests on 54 other crystals with direct gaps over 1.2 eV, it missed the refractive index measured below the gap by 3% on average."}, "notes": ["Spin–orbit coupling, which is left out, splits a partly filled f shell, and may change the gap and this spectrum markedly.", "The onsets share the error of HSE06's gap. We have no test on such magnets, and in our tests on 44 magnetic insulators of 3d metals HSE06 missed the measured gap by 0.7 eV on average.", "The remaining notes are on the crystal's structure and ground state.", "r²SCAN binds trivalent Yb too weakly, by about 0.6 eV for each Yb atom beyond its usual error, and divalent YbCl₂ by 0.4, in our tests against measurement. It also puts Yb's filled 4f levels too high, which narrows the gap of a compound of divalent Yb or closes it.", "Beside the open 4f shell of trivalent Ce, Eu or Yb, the gap in r²SCAN usually opens at the 4f levels, and was 4 to 8 times too narrow in our tests on five oxides.", "With spin–orbit coupling a gap in r²SCAN is usually too narrow, so it needn't be nearer the real one than the gap without.", "r²SCAN can choose the wrong magnetic order, or give one to a crystal that really has none."], "caution": "Some of these results are doubtful; see the notes after them.", "values": {"refractive_index_at_long_wavelengths": 1.47, "electronic_permittivity": 2.17, "refractive_index_at_589_nm": 1.48, "abbe_number": 150, "onset_of_direct_absorption_at_1_per_μm_eV": 6.46, "onset_above_band_gap_eV": 0.0, "onset_of_direct_absorption_at_10_per_μm_eV": 6.55, "direct_absorption_at_589_nm_per_μm": 0, "efficiency_of_an_ideal_solar_cell_0.5_μm_thick_by_direct_absorption_percent": 0.0}, "structure": {"cell": {"a": 11.385}, "sites": [["K", "8c", 0.25, 0.25, 0.25], ["Yb", "24e", 0.2597, 0, 0], ["F", "32f", 0.3877, 0.3877, 0.3877], ["F", "48h", 0, 0.1655, 0.1655]], "relaxed_in": "r²SCAN", "starting_structure": "a measured one from the Crystallography Open Database"}, "ground_state": {"method": "r²SCAN", "program": "dft", "energy_above_hull_meV_per_atom": 0, "magnetic_order": "ferromagnetic", "kind_of_order_is_decided_in_this_method": false}, "notes_on_the_results": {"notes": ["The shift to HSE06's gap, of 5.27 eV, is probably set by d or f levels. It would then be false for the other transitions, and this spectrum far from the real one.", "Every transition is moved up by 5.27 eV, which makes the least direct gap 6.46 eV, as in HSE06. That is also its band gap.", "The transition across r²SCAN's least direct gap, at Γ, is forbidden or nearly so: its Kane energy 2|p|²/m is under 0.01 eV. No transition at that point up to 3.0 eV higher has a mean Kane energy of 1 eV. But absorption is strong just above that gap, so the transition across the least direct gap doesn't describe the edge.", "Up to 13 eV, the mean ε₂, smoothed by 0.1 eV, has peaks of 0.24 at 7.5 eV and 0.19 at 9.8 eV.", "The shift exceeds the gap that it corrects, so the strength of the absorption near the edge is uncertain. Where that absorption is strong, the index is uncertain too, even at long wavelengths. In a magnet one shift for all transitions is crude, and those within an ion's own shell, which colour many such crystals, are missing. r²SCAN misplaces the f levels of Yb, so the transitions from or to them are unreliable.", "The remaining notes are on the crystal's structure and ground state.", "The magnetic order is undecided, since the lowest states are too close to rank with confidence.", "The ground state's band edges weren't searched for again with spin–orbit coupling, so its gap with that may be too wide."]}, "run_times": {"this_property": ["HSE06 single point with band energies (28 atoms, 3×3×3 k-mesh, bands at 3 k-points, spin-polarised): 4.2 min on 16 vCPUs (AMD EPYC).", "r²SCAN single point with independent-particle optics, 2 runs (28 atoms, 128 k-points, spin-polarised): 33 s (1 k-point for the optics, 66 empty bands) and 5.8 min (111 empty bands, k·p interpolation between the k-points) on 16 vCPUs (AMD EPYC).", "Together these used 2.8 vCPU-hours."]}}